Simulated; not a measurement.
{"formula": "Ba6Ir5O16", "space_group": "Cmce", "property": "band gap", "method": {"name": "HSE06, without phonons or spin–orbit coupling", "program": "dft", "known_error": "We have no test on such magnets, and in our tests on 44 magnetic insulators of 3d metals HSE06 missed the measured gap by 0.7 eV on average."}, "notes": ["In our tests on eight semiconductors of Ru or Ir, HSE06's gaps were 0.3 eV wider than measured on average, and r²SCAN's were the nearer in six.", "HSE06 with spin–orbit coupling isn't set up here for magnets.", "Spin–orbit coupling, which is left out, may change this gap.", "An atomic sphere holds only a third to three quarters of a 4d or 5d ion's spin.", "Coordinates of k are in the reciprocal axes of the conventional cell.", "The remaining notes are on the crystal's structure and ground state.", "Without a U, r²SCAN can turn an insulating oxide or halide with moments into a metal.", "r²SCAN can give a metal moments that are too large, or that the real one lacks, and can choose the wrong order."], "caution": "Some of these results are doubtful; see the notes after them.", "values": {"band_gap_eV": 0.36, "gap_type": "direct", "valence_top_at": "zone-boundary point k = (0.5, 0.5, 0)", "conduction_bottom_at": "zone-boundary point k = (0.5, 0.5, 0)", "least_direct_gap_eV": 0.36, "band_gap_with_spin_orbit_eV": null, "sizes_of_the_largest_moments_within_atomic_spheres_μB": {"Ir": 0.43, "O": 0.14}}, "structure": {"cell": {"a": 5.773, "b": 13.265, "c": 21.007}, "sites": [["Ba", "8f", 0, 0.0902, 0.3235], ["Ba", "8f", 0, 0.1139, 0.8319], ["Ba", "8f", 0, 0.1425, 0.5219], ["Ir", "4a", 0, 0, 0], ["Ir", "8f", 0, 0.1265, 0.0946], ["Ir", "8f", 0, 0.2483, 0.1857], ["O", "8e", 0.25, 0.2467, 0.25], ["O", "8f", 0, 0.0894, 0.1897], ["O", "8f", 0, 0.1043, 0.6891], ["O", "8f", 0, 0.1549, 0.0002], ["O", "16g", 0.2297, 0.2393, 0.1142], ["O", "16g", 0.2323, 0.0171, 0.0725]], "relaxed_in": "r²SCAN", "starting_structure": "a guess, made by putting other elements into another crystal's structure, and relaxing or resizing it with learned potentials"}, "ground_state": {"method": "r²SCAN", "program": "dft", "energy_above_hull_meV_per_atom": 0, "band_gap_eV": 0.0, "band_gap_with_spin_orbit_eV": 0.0, "magnetic_order": "ferromagnetic", "kind_of_order_is_decided_in_this_method": false}, "notes_on_the_results": {"notes": ["Both edges belong to the minority spin.", "HSE06 can hold up moments and open a false gap in a compound of a 4d or 5d metal that is really a metal, as many ruthenates and molybdates are.", "The remaining notes are on the crystal's structure and ground state.", "The crystal's relaxation began in space group Cmc2_1 with 54 atoms in the primitive cell, and ended within 0.03 Å of the higher symmetry of space group Cmce.", "The magnetic order is undecided, since the lowest states are too close to rank with confidence.", "The ground state's Fermi level lies about 0.5 eV below a gap of about 0.3 eV, with 6 holes between them for every 54 atoms.", "Spin–orbit coupling takes the ground state's density of states at the Fermi level from 0.27 to 0.38 per eV per atom."]}, "run_times": {"this_property": ["HSE06 single point with band energies, 7 runs (54 atoms, 9 k-points, spin-polarised): from 32 min (bands at 7 k-points) to 48 min (bands at 14 k-points) on 32 vCPUs (AMD EPYC), summing to 5.0 h.", "PBEsol+U single point (54 atoms, 9 k-points, spin-polarised): 66 s on 4 vCPUs (AMD EPYC).", "HSE06 single point (54 atoms, 9 k-points, spin-polarised): 30 min on 32 vCPUs (AMD EPYC).", "Together these used 174 vCPU-hours."]}}